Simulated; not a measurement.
{"formula": "Cu3Sn4O12", "space_group": "Im-3", "property": "Mössbauer parameters", "of": {"nucleus": "119Sn"}, "method": {"name": "r²SCAN", "program": "dft", "known_error": "In our tests its isomer shifts missed 27 measured ones by 0.12 mm/s on average, and its splittings were typically a quarter off, and too large for tin(II)."}, "notes": ["The parameters are for atoms at rest. Velocities are for the γ ray of 23.87 keV. The splitting has the sign of eQVzz, for the excited level's tabulated quadrupole moment Q of −132 mb (Stone, IAEA, INDC(NDS)-0833, 2021).", "The hyperfine field rests on the calculated magnetic order, leaves out its orbital and dipolar parts, and isn't given as a value. At Sb in Pd₂MnSb it was 15% too large (Phys. Rev. C 13, OSTI 7362589).", "The isomer shift is against CaSnO₃ or SnO₂, from the density at the nucleus by a straight line that is fitted to the measured shifts of 27 sites. How well it ranks similar crystals hasn't been tested.", "Spin–orbit coupling is left out, which can move the gradients at and beside Sn. In our tests it moved some heavy elements' by next to nothing, and Bi's in Bi₂Se₃ by over half.", "The gradients are those of the magnetic state, whose order, uneven filling of the orbitals or slight distortion can give a site a gradient or an asymmetry that the structure's symmetry forbids.", "The remaining notes are on the crystal's structure and ground state.", "Without a U, r²SCAN can turn an insulating oxide or halide with moments into a metal.", "r²SCAN can give a metal moments that are too large, or that the real one lacks, and can choose the wrong order."], "caution": "The crystal's structure or ground state is in some doubt; see the notes after the results.", "values": {"sites": {"Sn": {"isomer_shift_mm_per_s": 0.06, "quadrupole_splitting_mm_per_s": -0.21, "Vzz_1e21_V_per_m2": 2.56, "asymmetry": 0, "Vzz_axis": "along ⟨111⟩", "contact_hyperfine_field_T": null}}}, "structure": {"cell": {"a": 7.586}, "sites": [["Cu", "6b", 0, 0.5, 0.5], ["Sn", "8c", 0.25, 0.25, 0.25], ["O", "24g", 0, 0.1726, 0.3235]], "relaxed_in": "r²SCAN", "starting_structure": "a calculated one from the Materials Project"}, "ground_state": {"method": "r²SCAN", "program": "dft", "energy_above_hull_meV_per_atom": 69, "magnetic_order": "ferromagnetic", "kind_of_order_is_decided_in_this_method": false}, "notes_on_the_results": {"notes": ["At Sn the calculation gives a contact hyperfine field of +5.5 T, counted as positive along the crystal's net spin moment.", "By Löwdin's projections, Sn's valence shell holds 0.82 s and 1.47 p electrons, of which the p orbital along the axis of Vzz holds 0.48 electrons, and the two across it 0.50 each on average. These counts move charge from anions to cations, so they compare only between sites with like neighbours, and to about 0.03 electron. In our tests an imbalance of under 0.2 electron followed the gradient poorly. In a few test crystals an s electron was worth about +3.6 mm/s of shift, and a p electron −0.4.", "The remaining notes are on the crystal's structure and ground state.", "The magnetic order is undecided, since the lowest states are too close to rank with confidence."]}, "run_times": {"this_property": ["r²SCAN single point with electric field gradients, 2 runs (19 atoms, spin-polarised): 15 s (8×8×8 k-mesh) and 26 s (864 k-points) on 16 vCPUs (AMD EPYC).", "r²SCAN single point (19 atoms, 8×8×8 k-mesh, spin-polarised): 18 s on 16 vCPUs (AMD EPYC).", "Together these used 16 vCPU-minutes."]}}